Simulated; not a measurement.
{"material": "amorphous Si₀.₈La₀.₂O₁.₆₃N₀.₁₈ on GaN", "family": "amorphous insulators on GaN and silicon carbide", "design": {"channel": "GaN", "host": "Si", "guest": "La", "share": 0.2, "nitrogen": 0.1}, "what": "one cell of amorphous Si₀.₈La₀.₂O₁.₆₃N₀.₁₈", "formula": "La8N8O64Si32", "method": "Quenched from the melt with the learned potential PET-MAD, which also gave the vibrations, and relaxed with its cell in r²SCAN (our DFT code). The gap with vibrations is from one snapshot, so its difference from the gap at rest is noisy. A gap is at Γ. It passes over one filled level for every 20 anions, and up to as many empty ones that are spread over fewer than ten atoms. The optical permittivity is from r²SCAN in VASP.", "check_against_measurements": {"summary": "Barriers for holes were compared with 18 photoemission values from three groups, mostly of simple oxides on GaN. A change of insulator within one group's values was 0.63 eV off, against 1.03 eV for predicting no change, but among the metal oxides alone it was hardly better than predicting no change. Barriers for electrons failed the same check (1.6 eV off, no better than no change), and oxynitrides, the interface's own dipole and the other properties are unchecked.", "properties": {"barrier for holes": {"bar": "missed, with an error in a change of 0.63 eV, where 0.5 was allowed and predicting no change gives 1.03", "least_change_taken_as_resolved": "0.65 eV"}}, "failed": {"barrier for electrons": "an error in a change of 1.63 eV, against a bar of 0.50 and 1.60 for predicting no change"}}, "known_limit": "Against 12 measured cases on GaN and SiC, ten of this method's conduction edges were within about 0.8 eV, as often high as low. MgO's was about 3 eV too low, and that of an oxide of Al and Ti 1.5 eV too high. So a change in the barrier for electrons between insulators was no better than predicting none.", "caveats": ["By our own rule, a cell is partly crystallised if its cations' strongest Bragg peak is over half a perfect crystal's. Glassy ones have 0.15 to 0.4 of it, and some lie between.", "The hybrid's gaps of these glasses can miss those of real films by about 2 eV either way. Silica's is 9.9 eV against a measured 8.9 (Afanas'ev and Stesmans, 2000), and MgO's barriers on GaN are 2.3 eV for holes and 0.1 for electrons, against a measured 1.2 and 2.8 (Supardan and colleagues, 2019)."], "quench_ps": 13.8, "partly_crystallised": false, "density_g_cm3": 3.123, "optical_permittivity_zz": 2.61, "gap_ev": {"r2scan": 4.758, "hse06": 5.846, "dielectric_dependent_pbe0": 7.833, "dielectric_dependent_pbe0_with_vibrations": 7.634}, "cations": {"La": {"anions_around": 6.5, "median_bond_angstrom": 2.546}, "Si": {"anions_around": 4.031, "median_bond_angstrom": 1.633}}, "largest_force_left_ev_angstrom": 0.048, "structure_from_learned_potential": {"lattice_angstrom": [[11.89, 0.0, 0.0], [0.0, 11.89, 0.0], [0.0, 0.0, 11.89]], "sites_fractional": [["N", 0.8177, 0.3681, 0.3994], ["O", 0.0955, 0.7608, 0.3295], ["O", 0.685, 0.1005, 0.9186], ["Si", 0.0708, 0.7357, 0.8417], ["Si", 0.5046, 0.8864, 0.223], ["O", 0.0779, 0.4722, 0.0667], ["N", 0.7297, 0.0041, 0.1527], ["Si", 0.1994, 0.7126, 0.2567], ["Si", 0.2908, 0.2781, 0.2673], ["O", 0.9729, 0.3976, 0.2384], ["La", 0.7866, 0.3473, 0.8438], ["O", 0.4795, 0.6634, 0.479], ["O", 0.1656, 0.2528, 0.7567], ["Si", 0.7231, 0.4284, 0.31], ["Si", 0.8696, 0.9969, 0.6128], ["Si", 0.4591, 0.0166, 0.7153], ["Si", 0.2451, 0.8287, 0.6609], ["O", 0.3033, 0.7232, 0.3445], ["Si", 0.2447, 0.5576, 0.9026], ["O", 0.4316, 0.1085, 0.6218], ["O", 0.7458, 0.5436, 0.8126], ["O", 0.5886, 0.5553, 0.6485], ["Si", 0.63, 0.3195, 0.111], ["Si", 0.1625, 0.0988, 0.1668], ["O", 0.0555, 0.5698, 0.4463], ["O", 0.2804, 0.5212, 0.0315], ["O", 0.8658, 0.5371, 0.0895], ["La", 0.0219, 0.0172, 0.8725], ["O", 0.6628, 0.3384, 0.9839], ["O", 0.6071, 0.1874, 0.1435], ["O", 0.8042, 0.6265, 0.6111], ["O", 0.8086, 0.1062, 0.5613], ["O", 0.9257, 0.7415, 0.4715], ["O", 0.0038, 0.2547, 0.4092], ["O", 0.7623, 0.9057, 0.9783], ["Si", 0.2784, 0.8828, 0.0928], ["Si", 0.8096, 0.7457, 0.538], ["O", 0.0717, 0.1644, 0.0865], ["O", 0.1849, 0.983, 0.1028], ["O", 0.5989, 0.4068, 0.3646], ["O", 0.9728, 0.6597, 0.7887], ["Si", 0.0743, 0.9862, 0.557], ["O", 0.2874, 0.7093, 0.6144], ["O", 0.8232, 0.0291, 0.7603], ["N", 0.4154, 0.5399, 0.3005], ["O", 0.5417, 0.0076, 0.2703], ["Si", 0.7558, 0.0397, 0.0163], ["Si", 0.5743, 0.7634, 0.4561], ["O", 0.2152, 0.7712, 0.1357], ["O", 0.7613, 0.4132, 0.6403], ["Si", 0.6452, 0.0922, 0.237], ["O", 0.65, 0.7711, 0.7676], ["O", 0.9277, 0.6412, 0.2718], ["O", 0.1598, 0.6648, 0.9162], ["O", 0.9994, 0.83, 0.9142], ["La", 0.292, 0.2447, 0.611], ["Si", 0.7157, 0.538, 0.6784], ["N", 0.7927, 0.8672, 0.6159], ["La", 0.8156, 0.7155, 0.8894], ["O", 0.0066, 0.0076, 0.6765], ["N", 0.5182, 0.786, 0.3245], ["Si", 0.956, 0.4373, 0.1093], ["O", 0.3253, 0.8787, 0.9656], ["O", 0.1324, 0.1054, 0.5136], ["O", 0.6865, 0.2118, 0.7329], ["O", 0.2018, 0.0256, 0.8559], ["O", 0.3764, 0.9036, 0.1822], ["O", 0.9731, 0.3764, 0.7588], ["O", 0.5775, 0.8469, 0.1137], ["O", 0.7066, 0.7344, 0.4475], ["Si", 0.1104, 0.3758, 0.7521], ["Si", 0.1095, 0.1705, 0.3966], ["Si", 0.9118, 0.3023, 0.3172], ["Si", 0.3196, 0.9633, 0.8567], ["O", 0.174, 0.4587, 0.8401], ["O", 0.1778, 0.5813, 0.2301], ["La", 0.6811, 0.2353, 0.5211], ["Si", 0.001, 0.6753, 0.3799], ["O", 0.8971, 0.1982, 0.2255], ["La", 0.2601, 0.5399, 0.5026], ["O", 0.7359, 0.3582, 0.1924], ["Si", 0.6583, 0.8693, 0.6739], ["O", 0.6851, 0.1491, 0.3507], ["O", 0.1468, 0.8117, 0.755], ["O", 0.357, 0.5886, 0.8378], ["La", 0.4654, 0.6764, 0.7165], ["Si", 0.4307, 0.6686, 0.3449], ["O", 0.8783, 0.1091, 0.0133], ["Si", 0.82, 0.6275, 0.1897], ["O", 0.2206, 0.251, 0.385], ["N", 0.6039, 0.9936, 0.7199], ["O", 0.18, 0.9025, 0.5636], ["O", 0.1036, 0.0864, 0.2902], ["O", 0.4124, 0.3088, 0.3131], ["O", 0.9204, 0.3224, 0.0377], ["O", 0.2312, 0.3763, 0.1978], ["Si", 0.698, 0.0859, 0.7803], ["O", 0.9574, 0.9633, 0.4944], ["O", 0.132, 0.422, 0.6203], ["O", 0.5652, 0.8385, 0.5712], ["Si", 0.7145, 0.8607, 0.1077], ["Si", 0.1968, 0.4895, 0.1318], ["La", 0.9438, 0.4534, 0.5658], ["O", 0.5267, 0.3989, 0.1534], ["O", 0.3603, 0.4061, 0.5652], ["O", 0.4243, 0.0529, 0.8462], ["Si", 0.9397, 0.1994, 0.0973], ["O", 0.7316, 0.5592, 0.2708], ["N", 0.7802, 0.7397, 0.1188], ["N", 0.3575, 0.8999, 0.727], ["O", 0.278, 0.1669, 0.1883], ["Si", 0.4862, 0.4231, 0.2826]]}, "structure_after_r2scan": {"lattice_angstrom": [[12.233, -0.056, -0.159], [-0.056, 11.753, 0.056], [-0.159, 0.056, 11.636]], "sites_fractional": [["N", 0.8159, 0.3617, 0.395], ["O", 0.0966, 0.7597, 0.3358], ["O", 0.7026, 0.1104, 0.9151], ["Si", 0.0808, 0.7557, 0.8441], ["Si", 0.5049, 0.8786, 0.2131], ["O", 0.0775, 0.4675, 0.0667], ["N", 0.7286, 0.0005, 0.147], ["Si", 0.1963, 0.7117, 0.263], ["Si", 0.2917, 0.2796, 0.2784], ["O", 0.9708, 0.3951, 0.2393], ["La", 0.7756, 0.3505, 0.85], ["O", 0.4807, 0.661, 0.4827], ["O", 0.1221, 0.2433, 0.7931], ["Si", 0.7223, 0.4233, 0.3028], ["Si", 0.8745, 0.9991, 0.6114], ["Si", 0.4695, 0.0144, 0.7165], ["Si", 0.2524, 0.8271, 0.653], ["O", 0.3011, 0.7187, 0.3505], ["Si", 0.2395, 0.5625, 0.9021], ["O", 0.4298, 0.1164, 0.6348], ["O", 0.7501, 0.5486, 0.813], ["O", 0.5908, 0.556, 0.6502], ["Si", 0.6168, 0.3162, 0.1037], ["Si", 0.1642, 0.1006, 0.1772], ["O", 0.0475, 0.5705, 0.4538], ["O", 0.2757, 0.5238, 0.0342], ["O", 0.8689, 0.5334, 0.0812], ["La", 0.053, 0.0504, 0.8727], ["O", 0.6409, 0.3427, 0.9735], ["O", 0.5983, 0.1812, 0.1333], ["O", 0.803, 0.6294, 0.6079], ["O", 0.8213, 0.1136, 0.5571], ["O", 0.9174, 0.7441, 0.4609], ["O", 0.0062, 0.2578, 0.4149], ["O", 0.7571, 0.9034, 0.9685], ["Si", 0.2734, 0.8839, 0.0907], ["Si", 0.8068, 0.7484, 0.5298], ["O", 0.0742, 0.1686, 0.0947], ["O", 0.1874, 0.9889, 0.1046], ["O", 0.6019, 0.4085, 0.3608], ["O", 0.9777, 0.6903, 0.7852], ["Si", 0.0752, 0.9854, 0.5613], ["O", 0.2884, 0.7054, 0.6058], ["O", 0.8278, 0.0303, 0.757], ["N", 0.4104, 0.5337, 0.3023], ["O", 0.5463, 0.998, 0.2642], ["Si", 0.7659, 0.0361, 0.0121], ["Si", 0.5733, 0.76, 0.4506], ["O", 0.211, 0.7744, 0.1408], ["O", 0.7582, 0.4159, 0.638], ["Si", 0.6432, 0.0866, 0.228], ["O", 0.6538, 0.7711, 0.7617], ["O", 0.9332, 0.6407, 0.2631], ["O", 0.1548, 0.6664, 0.9192], ["O", 0.0296, 0.8593, 0.9168], ["La", 0.2811, 0.2344, 0.6627], ["Si", 0.7163, 0.5415, 0.6761], ["N", 0.7922, 0.8709, 0.6078], ["La", 0.824, 0.7238, 0.8804], ["O", 0.0087, 0.0009, 0.682], ["N", 0.5117, 0.7778, 0.3181], ["Si", 0.9578, 0.4348, 0.1066], ["O", 0.3062, 0.8782, 0.9579], ["O", 0.132, 0.1121, 0.5303], ["O", 0.6914, 0.214, 0.7253], ["O", 0.2288, 0.0459, 0.8229], ["O", 0.3809, 0.9005, 0.169], ["O", 0.9596, 0.3957, 0.7723], ["O", 0.5787, 0.8387, 0.1058], ["O", 0.7018, 0.7327, 0.4408], ["Si", 0.09, 0.3745, 0.7674], ["Si", 0.1125, 0.1775, 0.4086], ["Si", 0.9121, 0.2981, 0.3196], ["Si", 0.3278, 0.9606, 0.8474], ["O", 0.1725, 0.4576, 0.8401], ["O", 0.1735, 0.5793, 0.2347], ["La", 0.6837, 0.2317, 0.5152], ["Si", 0.9985, 0.6764, 0.3791], ["O", 0.8978, 0.1915, 0.2288], ["La", 0.2464, 0.5245, 0.5119], ["O", 0.7252, 0.3533, 0.1829], ["Si", 0.6622, 0.871, 0.6664], ["O", 0.684, 0.1456, 0.3432], ["O", 0.1665, 0.8144, 0.7557], ["O", 0.3465, 0.5954, 0.8341], ["La", 0.4659, 0.6736, 0.715], ["Si", 0.4244, 0.6633, 0.3484], ["O", 0.8899, 0.0969, 0.017], ["Si", 0.8243, 0.6246, 0.1821], ["O", 0.2197, 0.2599, 0.3957], ["N", 0.6111, 0.9965, 0.714], ["O", 0.1802, 0.9035, 0.5591], ["O", 0.1081, 0.0884, 0.3023], ["O", 0.4134, 0.306, 0.322], ["O", 0.9195, 0.3167, 0.0362], ["O", 0.2314, 0.3749, 0.202], ["Si", 0.7074, 0.0875, 0.7747], ["O", 0.9614, 0.9663, 0.4928], ["O", 0.1163, 0.3998, 0.6288], ["O", 0.5685, 0.8426, 0.5624], ["Si", 0.7112, 0.8563, 0.0999], ["Si", 0.1945, 0.4886, 0.134], ["La", 0.9356, 0.4484, 0.5659], ["O", 0.5178, 0.3932, 0.1516], ["O", 0.3396, 0.3966, 0.5965], ["O", 0.4419, 0.0357, 0.8545], ["Si", 0.9432, 0.1941, 0.101], ["O", 0.7402, 0.5554, 0.2652], ["N", 0.7811, 0.7374, 0.11], ["N", 0.368, 0.8956, 0.7186], ["O", 0.2787, 0.1659, 0.2005], ["Si", 0.4849, 0.4204, 0.2835]]}, "run_times": ["r²SCAN and HSE06 on the channel's crystal in our DFT code (4 atoms): 11 s on 16 vCPUs (Intel Xeon).", "melt, quench and vibrations of the glass with PET-MAD, 6 runs (112 atoms): 2,209 to 2,926 s each on 4 vCPUs (AMD EPYC).", "r²SCAN relaxation of the glass in our DFT code, 6 runs (112 atoms): 128 to 378 s each on 16 vCPUs (AMD EPYC, Intel Xeon).", "levels of the glass in our DFT code, once with HSE06 and twice with dielectric-dependent PBE0, 6 runs (112 atoms): 214 to 426 s each on 16 vCPUs (AMD EPYC).", "melt and quench of the insulator on the channel with PET-MAD, 10 runs (289 atoms): 1,390 to 3,757 s each on 16 vCPUs (AMD EPYC).", "r²SCAN relaxation of the stack in our DFT code, 10 runs (379 atoms): 383 to 1,233 s each on 16 vCPUs (AMD EPYC, Intel Xeon)."]}